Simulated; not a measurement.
{"material": "LaScO₃/BaZr₀.₇₅Hf₀.₂₅O₃ on BaSnO₃(001)", "family": "junctions of perovskite oxides", "design": {"substrate": "BaSnO3", "face": "001", "first": "LaScO3", "second": "BaZr0.75Hf0.25O3"}, "junction": "LaScO₃/BaZr₀.₇₅Hf₀.₂₅O₃ on BaSnO₃(001)", "structure": "perovskite", "substrate": "BaSnO₃", "face": "(001)", "method": {"program": "dft", "version": "0.2.0 for most permittivities and relaxations of superlattices", "settings": "PAW at 520 eV. Each layer is relaxed in r²SCAN as a strained bulk crystal. Its band edges are those of a dielectric-dependent hybrid, which is PBE0 with its share of exact exchange set once to the inverse of the layer's electronic permittivity in r²SCAN. r²SCAN adds the shifts from a finer k-mesh and from spin–orbit coupling. The potentials at the atoms of an r²SCAN superlattice line up the two layers, whose middles are held while the interfaces relax, and the barriers are the mean of its two interfaces'."}, "check_against_measurements": {"summary": "The barrier for holes was compared with five measured junctions (Schafranek et al., 2011; Treske et al., 2015; Baniecki et al., 2017; Kim et al., 2019; Hoffmann et al., 2026), which are too few for a verdict. Two of the five are photoemission values that their authors think 0.3 and 0.4 eV too small, and two more junctions were left out since laboratories disagree. Its mean error was 0.58 eV in a value, more than the measured values' mean size of 0.34 eV, and 0.43 eV in a change between two junctions, which beats predicting no change (0.73 eV) only through one of the five. Two barriers calculated as 1.1 eV were measured as 0.16 and 0.30 eV, and one calculated as −0.54 eV as 0.15 eV. HSE06, which hadn't been chosen beforehand, did better on the same five, with 0.37 eV in a value and 0.16 eV in a change. The barrier for electrons did worse than predicting no change, with a mean error of 1.2 eV on six junctions, whose values were derived from valence offsets and gaps, or from tunnelling fits that their authors call underestimates (Kim et al., 2017 and 2019; Cho et al., 2021). Alloys and the gaps are unchecked.", "properties": {"barrier for holes": {"bar": "missed, with too few cases, an error in a change of 0.43 eV, against a bar of 0.35 and 0.73 for predicting no change, and an error in a value of 0.58 eV, against a bar of 0.17", "least_change_taken_as_resolved": "0.75 eV"}}, "failed": {"barrier for electrons": "an error in a change of 0.83 eV, against a bar of 0.13 and 0.27 for predicting no change"}}, "warnings": "An alloy is one small ordered cell, the interfaces are undoped, and the atoms don't vibrate. Whether a layer could be grown, or would relax its strain, separate or take another structure, is untested. Each bulk layer keeps a centre of inversion, so a ferroelectric is calculated unpolarised. The superlattice's free planes can polarise. In five junctions with a titanate, barring their moves in the plane changed the r²SCAN line-up by up to 0.05 eV. Relaxed in the DFT code's r²SCAN, eleven alloys' lattice constants lay from 0.1% below to 0.8% above the interpolated ones, so an alloy's strains can be out by that much. Two B cations in equal amounts are in rock-salt order, whose gap may be far from a random alloy's. The layers share an AO plane at one interface and a BO₂ plane at the other, and the barriers are the mean of the two. Those planes leave no charge even where the cations' valences differ, so any electron gas is left out.", "definitions": "The barrier for electrons is the second layer's conduction edge less the first's, and that for holes is the first's valence edge less the second's. Of the four methods, the last is the result, and the only one that the check against measurements speaks of. The substrate only sets the lattice in the plane. Strain is positive under tension, against a lattice that in an alloy is interpolated linearly between calculated ones.", "barriers_from_the_first_layer_into_the_second_eV": {"r²SCAN": {"electrons": -0.69, "holes": 0.266}, "HSE06": {"electrons": -1.084, "holes": 0.309}, "dielectric-dependent hybrid": {"electrons": -1.017, "holes": 0.359}, "that hybrid with spin–orbit coupling": {"electrons": -1.061, "holes": 0.373}}, "calculated_alignment": "staggered (type II)", "layers": [{"material": "LaScO₃", "is_an_ordered_model_of_an_alloy": false, "strains_along_the_cell_vectors_in_the_plane_percent": [1.9, 1.9], "principal_strains_in_the_plane_percent": [1.9, 1.9], "strain_along_the_growth_percent": -1.56, "mean_bonds_A": {"Sc–O": 2.123}, "mean_B_O_B_angles_degrees": {"in the plane": 149.8, "across the plane": 145.2}, "electronic_permittivity_r2scan": 4.63, "share_of_exact_exchange": 0.216, "orbitals_of_the_edges_r2scan": {"valence": {"O 2p": 0.976, "La 5p": 0.006, "La 5d": 0.01}, "conduction": {"O 2p": 0.02, "Sc 3d": 0.629, "La 5d": 0.094, "La 4f": 0.256}}, "gap_eV": {"r²SCAN": 4.322, "HSE06": 5.653, "dielectric-dependent hybrid": 6.05, "that hybrid with spin–orbit coupling": 6.044}, "structure_before_relaxing_A": {"symbols": ["O", "O", "O", "O", "O", "O", "O", "O", "O", "O", "O", "O", "Sc", "Sc", "Sc", "Sc", "La", "La", "La", "La"], "cell": [[5.842, 0.0, 0.0], [0.0, 5.842, 0.0], [0.0, 0.0, 8.015902]], "positions": [[1.31445, 1.60655, -0.200415], [4.23545, 1.31445, 0.200415], [1.60655, 4.52755, -0.200415], [4.52755, 4.23545, 0.200415], [0.292075, 0.0, 2.003976], [2.628925, 2.921, 2.003976], [1.31445, 1.60655, 4.208366], [4.23545, 1.31445, 3.807537], [1.60655, 4.52755, 4.208366], [4.52755, 4.23545, 3.807537], [-0.292075, 0.0, 6.011927], [3.213075, 2.921, 6.011927], [0.0, 0.0, 0.0], [2.921, 2.921, 0.0], [0.0, 0.0, 4.007951], [2.921, 2.921, 4.007951], [2.921, 0.0, 2.003976], [0.0, 2.921, 2.003976], [2.921, 0.0, 6.011927], [0.0, 2.921, 6.011927]]}, "structure_after_relaxing_A": {"symbols": ["O", "O", "O", "O", "O", "O", "O", "O", "O", "O", "O", "O", "Sc", "Sc", "Sc", "Sc", "La", "La", "La", "La"], "cell": [[5.842, 0.0, 0.0], [0.0, 5.842, 0.0], [0.0, 0.0, 7.980594]], "positions": [[1.202658, 1.730012, 7.565285], [4.123658, 1.190988, 0.415309], [1.718342, 4.651012, 7.565285], [4.639342, 4.111988, 0.415309], [0.591593, 0.203109, 1.995149], [2.329407, 3.124109, 1.995149], [1.202658, 1.730012, 4.405606], [4.123658, 1.190988, 3.574988], [1.718342, 4.651012, 4.405606], [4.639342, 4.111988, 3.574988], [5.250407, -0.203109, 5.985446], [3.512593, 2.717891, 5.985446], [0.0, -0.0, 0.0], [2.921, 2.921, 0.0], [0.0, -0.0, 3.990297], [2.921, 2.921, 3.990297], [2.967353, -0.247521, 1.995149], [-0.046353, 2.673479, 1.995149], [2.874647, 0.247521, 5.985446], [0.046353, 3.168521, 5.985446]]}}, {"material": "BaZr₀.₇₅Hf₀.₂₅O₃", "is_an_ordered_model_of_an_alloy": true, "strains_along_the_cell_vectors_in_the_plane_percent": [-1.6, -1.6], "principal_strains_in_the_plane_percent": [-1.6, -1.6], "strain_along_the_growth_percent": 1.02, "mean_bonds_A": {"Zr–O": 2.093, "Hf–O": 2.08}, "mean_B_O_B_angles_degrees": {"in the plane": 169.5, "across the plane": 180.0}, "electronic_permittivity_r2scan": 4.46, "share_of_exact_exchange": 0.224, "orbitals_of_the_edges_r2scan": {"valence": {"O 2p": 0.993}, "conduction": {"O 2p": 0.008, "Zr 4d": 0.806, "Hf 5d": 0.186}}, "gap_eV": {"r²SCAN": 3.898, "HSE06": 4.877, "dielectric-dependent hybrid": 5.392, "that hybrid with spin–orbit coupling": 5.356}, "structure_before_relaxing_A": {"symbols": ["O", "O", "O", "O", "O", "O", "O", "O", "O", "O", "O", "O", "Zr", "Zr", "Zr", "Hf", "Ba", "Ba", "Ba", "Ba"], "cell": [[5.842, 0.0, 0.0], [0.0, 5.842, 0.0], [0.0, 0.0, 8.477655]], "positions": [[1.31445, 1.60655, -0.211946], [4.23545, 1.31445, 0.211946], [1.60655, 4.52755, -0.211946], [4.52755, 4.23545, 0.211946], [0.292094, 0.0, 2.119414], [2.628906, 2.921, 2.119414], [1.31445, 1.60655, 4.450773], [4.23545, 1.31445, 4.026881], [1.60655, 4.52755, 4.450773], [4.52755, 4.23545, 4.026881], [-0.292094, 0.0, 6.358241], [3.213094, 2.921, 6.358241], [0.0, 0.0, 0.0], [2.921, 2.921, 0.0], [0.0, 0.0, 4.238827], [2.921, 2.921, 4.238827], [2.921, 0.0, 2.119414], [0.0, 2.921, 2.119414], [2.921, 0.0, 6.358241], [0.0, 2.921, 6.358241]]}, "structure_after_relaxing_A": {"symbols": ["O", "O", "O", "O", "O", "O", "O", "O", "O", "O", "O", "O", "Zr", "Zr", "Zr", "Hf", "Ba", "Ba", "Ba", "Ba"], "cell": [[5.842, 0.0, 0.0], [0.0, 5.842, 0.0], [-9e-06, -2e-06, 8.48128]], "positions": [[1.308483, 1.613438, 8.481304], [4.228558, 1.308491, -4.7e-05], [1.613433, 4.533507, 8.481327], [4.533508, 4.22856, -2.4e-05], [-2.2e-05, 8e-06, 2.121102], [2.921017, 2.921002, 2.130912], [1.581195, 1.350167, 4.240628], [4.491828, 1.581199, 4.240675], [1.350163, 4.260799, 4.240605], [4.260796, 4.491831, 4.240652], [5.842013, -1.1e-05, 6.360177], [2.920973, 2.920996, 6.350367], [0.0, -0.0, 0.0], [2.921, 2.921, 0.0], [-5e-06, -1e-06, 4.24064], [2.920995, 2.920999, 4.24064], [2.920999, -9e-06, 2.128165], [1e-06, 2.920995, 2.128143], [2.920991, 7e-06, 6.353115], [-1e-05, 2.921003, 6.353137]]}}], "superlattice": {"thicknesses_A": {"BaZr₀.₇₅Hf₀.₂₅O₃": 23.3, "LaScO₃": 25.9}, "atoms_held": [1, 3, 6, 8, 11, 14, 17, 20, 23, 26, 29, 31, 34, 36, 39, 42, 45, 48, 51, 53, 56, 59, 63, 66, 70, 73, 76, 79, 82, 85, 89, 92, 95, 98, 102, 105, 108, 111, 115, 118], "structure_before_relaxing_A": {"symbols": ["O", "O", "O", "O", "O", "O", "O", "O", "O", "O", "O", "O", "O", "O", "O", "O", "O", "O", "O", "O", "O", "O", "O", "O", "O", "O", "O", "O", "O", "O", "O", "O", "O", "Zr", "Zr", "Zr", "Zr", "Zr", "Zr", "Zr", "Zr", "Hf", "Hf", "Hf", "Ba", "Ba", "Ba", "Ba", "Ba", "Ba", "Ba", "Ba", "Ba", "Ba", "Ba", "O", "O", "O", "O", "O", "O", "O", "O", "O", "O", "O", "O", "O", "O", "O", "O", "O", "O", "O", "O", "O", "O", "O", "O", "O", "O", "O", "O", "O", "O", "O", "O", "O", "O", "O", "O", "O", "O", "O", "Sc", "Sc", "Sc", "Sc", "Sc", "Sc", "Sc", "Sc", "Sc", "Sc", "Sc", "Sc", "Sc", "La", "La", "La", "La", "La", "La", "La", "La", "La", "La", "La", "La", "La"], "cell": [[5.842, 0.0, 0.0], [0.0, 5.842, 0.0], [-2.5e-05, -6e-06, 49.26045]], "positions": [[1.308492, 1.61344, 2.4e-05], [1.308483, 1.613438, 8.481304], [1.308474, 1.613436, 16.962584], [4.228549, 1.308489, 8.481233], [4.22854, 1.308487, 16.962513], [1.613442, 4.533509, 4.7e-05], [1.613433, 4.533507, 8.481327], [1.613424, 4.533505, 16.962607], [4.533499, 4.228558, 8.481256], [4.53349, 4.228556, 16.962536], [5.841978, 8e-06, 2.121102], [5.841969, 6e-06, 10.602382], [5.84196, 4e-06, 19.083662], [2.921017, 2.921002, 2.130912], [2.921008, 2.921, 10.612192], [2.920999, 2.920998, 19.093472], [1.581195, 1.350167, 4.240628], [1.581186, 1.350165, 12.721908], [1.581177, 1.350163, 21.203188], [4.491828, 1.581199, 4.240675], [4.491819, 1.581197, 12.721955], [4.49181, 1.581195, 21.203235], [1.350163, 4.260799, 4.240605], [1.350154, 4.260797, 12.721885], [1.350145, 4.260795, 21.203165], [4.260796, 4.491831, 4.240652], [4.260787, 4.491829, 12.721932], [4.260778, 4.491827, 21.203212], [1.3e-05, 5.841989, 6.360177], [4e-06, 5.841987, 14.841457], [2.920973, 2.920996, 6.350367], [2.920964, 2.920994, 14.831647], [2.920955, 2.920992, 23.312927], [0.0, 0.0, 0.0], [5.841991, 5.841998, 8.48128], [5.841982, 5.841996, 16.96256], [2.920991, 2.920998, 8.48128], [2.920982, 2.920996, 16.96256], [5.841995, -1e-06, 4.24064], [5.841986, 5.841997, 12.72192], [5.841977, 5.841995, 21.2032], [2.920995, 2.920999, 4.24064], [2.920986, 2.920997, 12.72192], [2.920977, 2.920995, 21.2032], [2.920999, 5.841991, 2.128165], [2.92099, 5.841989, 10.609445], [2.920981, 5.841987, 19.090725], [1e-06, 2.920995, 2.128143], [5.841992, 2.920993, 10.609423], [5.841983, 2.920991, 19.090703], [2.920991, 7e-06, 6.353115], [2.920982, 5e-06, 14.834395], [5.84199, 2.921003, 6.353137], [5.841981, 2.921001, 14.834417], [5.841972, 2.920999, 23.315697], [1.202633, 1.730006, 24.903359], [1.202633, 1.730006, 32.883953], [1.202633, 1.730006, 40.864547], [4.123633, 1.190982, 25.733977], [4.123633, 1.190982, 33.714571], [4.123633, 1.190982, 41.695165], [4.123658, 1.190988, 0.415309], [1.718317, 4.651006, 24.903359], [1.718317, 4.651006, 32.883953], [1.718317, 4.651006, 40.864547], [4.639317, 4.111982, 25.733977], [4.639317, 4.111982, 33.714571], [4.639317, 4.111982, 41.695165], [4.639342, 4.111988, 0.415309], [0.591568, 0.203103, 27.313817], [0.591568, 0.203103, 35.294411], [0.591568, 0.203103, 43.275005], [2.329382, 3.124103, 27.313817], [2.329382, 3.124103, 35.294411], [2.329382, 3.124103, 43.275005], [1.202633, 1.730006, 29.724274], [1.202633, 1.730006, 37.704868], [1.202633, 1.730006, 45.685462], [4.123633, 1.190982, 28.893656], [4.123633, 1.190982, 36.87425], [4.123633, 1.190982, 44.854844], [1.718317, 4.651006, 29.724274], [1.718317, 4.651006, 37.704868], [1.718317, 4.651006, 45.685462], [4.639317, 4.111982, 28.893656], [4.639317, 4.111982, 36.87425], [4.639317, 4.111982, 44.854844], [5.250382, 5.638886, 23.32352], [5.250382, 5.638886, 31.304114], [5.250382, 5.638886, 39.284708], [5.250382, 5.638886, 47.265302], [3.512568, 2.717885, 31.304114], [3.512568, 2.717886, 39.284708], [3.512568, 2.717886, 47.265302], [5.841975, 5.841994, 25.318668], [5.841975, 5.841994, 33.299262], [5.841975, 5.841994, 41.279856], [2.920975, 2.920994, 25.318668], [2.920975, 2.920994, 33.299262], [2.920975, 2.920994, 41.279856], [2.921, 2.921, -0.0], [5.841975, 5.841994, 29.308965], [5.841975, 5.841994, 37.289559], [5.841975, -6e-06, 45.270153], [2.920975, 2.920994, 29.308965], [2.920975, 2.920994, 37.289559], [2.920975, 2.920994, 45.270153], [2.967328, 5.594473, 27.313817], [2.967328, 5.594473, 35.294411], [2.967328, 5.594473, 43.275005], [5.795622, 2.673474, 27.313817], [5.795622, 2.673474, 35.294411], [5.795622, 2.673474, 43.275005], [2.874622, 0.247516, 23.32352], [2.874622, 0.247515, 31.304114], [2.874622, 0.247516, 39.284708], [2.874622, 0.247515, 47.265302], [0.046328, 3.168516, 31.304114], [0.046328, 3.168516, 39.284708], [0.046328, 3.168516, 47.265302]]}, "structure_after_relaxing_A": {"symbols": ["O", "O", "O", "O", "O", "O", "O", "O", "O", "O", "O", "O", "O", "O", "O", "O", "O", "O", "O", "O", "O", "O", "O", "O", "O", "O", "O", "O", "O", "O", "O", "O", "O", "Zr", "Zr", "Zr", "Zr", "Zr", "Zr", "Zr", "Zr", "Hf", "Hf", "Hf", "Ba", "Ba", "Ba", "Ba", "Ba", "Ba", "Ba", "Ba", "Ba", "Ba", "Ba", "O", "O", "O", "O", "O", "O", "O", "O", "O", "O", "O", "O", "O", "O", "O", "O", "O", "O", "O", "O", "O", "O", "O", "O", "O", "O", "O", "O", "O", "O", "O", "O", "O", "O", "O", "O", "O", "O", "O", "Sc", "Sc", "Sc", "Sc", "Sc", "Sc", "Sc", "Sc", "Sc", "Sc", "Sc", "Sc", "Sc", "La", "La", "La", "La", "La", "La", "La", "La", "La", "La", "La", "La", "La"], "cell": [[5.842, 0.0, 0.0], [0.0, 5.842, 0.0], [-2.5e-05, -6e-06, 49.26045]], "positions": [[1.248948, 1.667651, -0.362406], [1.308483, 1.613438, 8.481304], [1.309153, 1.611774, 16.935386], [4.228549, 1.308489, 8.481233], [4.242684, 1.329235, 16.989855], [1.654757, 4.613777, -0.358976], [1.613433, 4.533507, 8.481327], [1.6047, 4.531502, 16.925288], [4.533499, 4.228558, 8.481256], [4.514617, 4.247602, 16.992374], [6.012231, 0.018088, 2.11914], [5.841969, 6e-06, 10.602382], [5.920196, -0.019462, 19.088562], [2.758917, 2.945374, 2.143461], [2.921008, 2.921, 10.612192], [2.817798, 2.912293, 19.093146], [1.566292, 1.354417, 4.318623], [1.581186, 1.350165, 12.721908], [1.669346, 1.245158, 21.404529], [4.463049, 1.541632, 4.180244], [4.491819, 1.581197, 12.721955], [4.551685, 1.64083, 21.022297], [1.360449, 4.270531, 4.321992], [1.350154, 4.260797, 12.721885], [1.301764, 4.218387, 21.303613], [4.293677, 4.456449, 4.183069], [4.260787, 4.491829, 12.721932], [4.152589, 4.581941, 21.168332], [-0.039486, 5.844945, 6.364711], [4e-06, 5.841987, 14.841457], [2.960016, 2.922015, 6.355588], [2.920964, 2.920994, 14.831647], [3.168227, 2.721153, 23.24582], [-0.044868, 0.035817, 0.032592], [5.841991, 5.841998, 8.48128], [5.846387, 5.845432, 16.960636], [2.920991, 2.920998, 8.48128], [2.90999, 2.924865, 16.959422], [5.85448, 5.834507, 4.257834], [5.841986, 5.841997, 12.72192], [5.82345, 5.851766, 21.212824], [2.90727, 2.913108, 4.222947], [2.920986, 2.920997, 12.72192], [2.934729, 2.937097, 21.208112], [2.927831, 5.819053, 2.161386], [2.92099, 5.841989, 10.609445], [2.91867, 5.856684, 19.089634], [-0.004614, 2.905335, 2.162346], [5.841992, 2.920993, 10.609423], [5.839655, 2.937619, 19.054698], [2.925109, -0.0075, 6.356121], [2.920982, 5e-06, 14.834395], [5.835878, 2.913576, 6.356321], [5.841981, 2.921001, 14.834417], [5.855948, 2.956389, 23.322286], [1.299191, 1.652255, 25.120952], [1.202633, 1.730006, 32.883953], [1.205199, 1.732428, 40.863001], [4.166482, 1.184302, 25.615208], [4.123633, 1.190982, 33.714571], [4.128679, 1.201714, 41.70038], [4.13319, 1.207875, 0.17167], [1.854066, 4.718431, 24.943582], [1.718317, 4.651006, 32.883953], [1.715172, 4.653144, 40.861777], [4.665474, 4.114479, 25.6993], [4.639317, 4.111982, 33.714571], [4.634893, 4.123338, 41.702243], [4.653994, 4.134956, 0.169461], [0.578669, 0.140064, 27.334832], [0.591568, 0.203103, 35.294411], [0.596607, 0.212624, 43.268508], [2.356292, 3.15728, 27.322228], [2.329382, 3.124103, 35.294411], [2.325851, 3.134319, 43.271648], [1.210698, 1.730237, 29.706919], [1.202633, 1.730006, 37.704868], [1.195268, 1.740538, 45.687503], [4.138533, 1.196817, 28.862261], [4.123633, 1.190982, 36.87425], [4.117338, 1.188733, 44.86748], [1.725108, 4.644778, 29.746152], [1.718317, 4.651006, 37.704868], [1.728797, 4.670712, 45.681451], [4.656907, 4.101232, 28.901357], [4.639317, 4.111982, 36.87425], [4.655015, 4.108252, 44.874213], [5.444123, 5.862102, 23.268332], [5.248725, 5.641261, 31.307671], [5.250382, 5.638886, 39.284708], [5.305257, 5.685036, 47.246644], [3.519153, 2.710756, 31.305171], [3.512568, 2.717886, 39.284708], [3.462488, 2.747082, 47.249498], [5.928536, 5.800991, 25.335924], [5.841975, 5.841994, 33.299262], [5.843502, 5.847286, 41.274717], [2.91466, 2.907681, 25.3387], [2.920975, 2.920994, 33.299262], [2.91908, 2.926368, 41.278184], [2.965455, 2.966296, 0.032107], [5.846437, 5.829599, 29.312384], [5.841975, 5.841994, 37.289559], [5.859978, 5.846017, 45.25095], [2.939459, 2.929328, 29.311419], [2.920975, 2.920994, 37.289559], [2.906468, 2.934556, 45.27113], [2.98529, 5.606454, 27.276602], [2.967328, 5.594473, 35.294411], [2.972663, 5.602893, 43.276087], [5.828508, 2.65509, 27.310645], [5.795622, 2.673474, 35.294411], [5.792264, 2.680945, 43.274356], [3.002217, 0.196484, 23.386744], [2.875077, 0.246207, 31.303614], [2.874622, 0.247516, 39.284708], [2.887005, 0.271333, 47.274966], [0.054527, 3.166771, 31.29662], [0.046328, 3.168516, 39.284708], [0.008426, 3.156898, 47.272998]]}}, "run_times": ["r²SCAN relaxation of a strained layer in the DFT code, 4 runs (20 atoms): 30 to 82 s each on 16 vCPUs (AMD EPYC, Intel Xeon).", "r²SCAN bands and permittivity of a strained layer in the DFT code, 2 runs (20 atoms): 67 to 79 s each on 16 vCPUs (AMD EPYC, Intel Xeon).", "r²SCAN, HSE06, dielectric-dependent hybrid and spin–orbit levels of a strained layer in the DFT code, 2 runs (20 atoms): 140 to 160 s each on 16 vCPUs (AMD EPYC, Intel Xeon).", "r²SCAN relaxation of the superlattice (120 atoms): 603 s on 16 vCPUs (Intel Xeon)."]}